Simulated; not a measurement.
{"formula": "BaSr3Ti4O12", "space_group": "P4/mmm", "property": "a calculation that gave no result", "of": {"calculation": "a search for hops in a learned potential", "settings": {"ion": "O", "by": "interstitial"}}, "method": {"name": "a search for hops in a learned potential, for the crystal as relaxed in r²SCAN", "program": "UPET 0.3.1, and the DFT code"}, "notes": ["The remaining notes are on the crystal's structure and ground state.", "The gap in r²SCAN is typically 20 to 30% too narrow, by our tests."], "structure": {"cell": {"a": 3.929, "c": 15.716}, "sites": [["Ba", "1a", 0, 0, 0], ["Sr", "1b", 0, 0, 0.5], ["Sr", "2g", 0, 0, 0.2524], ["Ti", "2h", 0.5, 0.5, 0.1288], ["Ti", "2h", 0.5, 0.5, 0.3762], ["O", "1c", 0.5, 0.5, 0], ["O", "1d", 0.5, 0.5, 0.5], ["O", "2h", 0.5, 0.5, 0.2522], ["O", "4i", 0, 0.5, 0.1305], ["O", "4i", 0, 0.5, 0.3762]], "relaxed_in": "r²SCAN", "starting_structure": "a calculated one from the Materials Project"}, "ground_state": {"method": "r²SCAN", "program": "dft", "energy_above_hull_meV_per_atom": 4, "magnetic_order": "none"}, "notes_on_the_results": {"notes": ["No barrier is given for interstitial O, since the search in the learned potential failed to reach the saddle of a hop that may decide the barrier, and a second search, in PET-OMat, gave no sound path either. So DFT had no sound path to calculate. The search ran in the learned potential PET-MAD, in a supercell of 80 atoms that repeats every 7.9 Å, with the crystal's lattice held. The interstitial and its saddles were then relaxed again in a cell of 320 atoms (15.7 Å), whose energies are given. The potential has no notion of charge. In PET-MAD the perfect supercell is slightly unstable: relaxed from small random shifts, its atoms end up to 0.11 Å from their sites, and its energy falls by 1.2 meV per atom, or 0.09 eV in all. The hops are those of the distorted supercell, with one of each kind standing for the rest. The interstitial can rest in several forms. Form A is at (0.00, 0.50, 0.42), with 2 Ti at 2.10 to 2.18 Å and 1 O at 1.44 Å. Form B, which is as low, is at (0.05, 0.50, 0.33), with 1 Ti at 1.98 Å and 1 O at 1.44 Å. Form C, which is 0.01 eV higher, is at (0.30, 0.50, 0.48), with 1 Ti at 1.94 Å and 1 O at 1.45 Å. Form D, which is 0.07 eV higher, is at (0.28, 0.50, 0.28), with 1 Ti at 1.91 Å and 1 O at 1.45 Å. Energies are counted from the interstitial's lowest form. The interstitial's lowest hops are one from form D to form D, in which 2 atoms move together, by 0.96 and 0.96 Å, with its saddle at 0.08 eV; one from form A to form B, of 2.76 Å, at 0.82 eV. Of 17 candidate hops, 5 were followed to a saddle, and 3 of those proved to be several hops in a row. As the potential relaxes them, without DFT, the hops that it followed to a saddle cross the crystal in the ab plane at 0.82 eV, which is at best an upper limit. That figure doesn't count as a value. Halfway along, and roughly relaxed by the potential in the smaller cell, one hop whose saddle wasn't reached lies at 0.42 eV. The search broke down there, so that is no result. Its band had its highest image at 0.73 eV when given up, which is no result either. The search was then repeated with PET-OMat as the potential. As the potential relaxes them, without DFT, the hops that it followed to a saddle cross the crystal along a, or along a like direction in a separate row at 0.63 eV, which is at best an upper limit. That figure doesn't count as a value. As the potential relaxes it, a form of the interstitial has equivalent places 0.4 Å apart, which the search counts as one. No saddle was sought for the step between them, so if the path needs that step, the barrier may be higher. Halfway along, and roughly relaxed by the potential in the smaller cell, 2 hops whose saddles weren't reached lie at 0.14 eV and 0.32 eV. The search broke down there, so that is no result. Every barrier, place, length and energy here, but the perfect crystal's, comes from structures that the learned potential relaxed and DFT didn't. Fixed settings of the search for hops, unless a run says otherwise: BFGS relaxes the defect's forms to 0.015 eV/Å or for 150 steps, whichever comes first. Each hop is first relaxed halfway along, in up to 5 of the roomiest ways past the atoms in between. Only hops that may bear on a barrier, and a few more, get a band, by one of those ways. Another way gets one only if its middle lies below that band's top, so a lower way can be missed. A band starts with 5 to 9 images between its ends, and has springs of 1 eV/Å² and the improved tangent. FIRE moves it to 0.3 eV/Å or for 25 steps, and then, with its top image climbing and looser limits for the others, to 0.04 eV/Å or for 80 steps. A band that passes a resting place is split there. A top image that hasn't settled is then moved on its own, by BFGS. A hop is given up if its ends relax to other places, if over 0.12 eV/Å is left on its top image, or if an atom jumps over 2.2 Å between images. In a larger cell BFGS relaxes each form and saddle to 0.01 eV/Å or for 110 steps, with a saddle kept from moving along its unstable mode, or along its band if none is found. It counts as lost there if its fastest atom's distance to one of its 4 nearest neighbours changes by over 0.3 Å. Any band still running 120 minutes into the search is stopped, and so is any relaxation at 180 minutes. Fixed settings of the denser bands in PET-MAD: up to 12 hops that still have no saddle, and may decide the easiest path or the barrier that was asked for, get such bands from two starts, and keep the lower. Those have 7 to 35 images between their ends, whatever number the run has set, and springs of 5 eV/Å². FIRE moves them whole for up to 250 steps, and only then do their top images climb, by BFGS. They are given up 220 minutes into the search, and in this potential the search's other two limits on time are 180 minutes longer than usual. Within one search, any second potential only recalculates the energies, with no atom moved, and its figures aren't given here."]}, "run_times": {"this_calculation": ["The learned potential PET-MAD, relaxations and nudged elastic bands for an interstitial's hops, then single points of the smaller cell in PET-OMat (81 atoms, at least 5 paths, minima and saddles relaxed again with 321 atoms): 4.1 h on 16 vCPUs (AMD EPYC).", "The learned potential PET-OMat, relaxations and nudged elastic bands for an interstitial's hops, then single points of the smaller cell in PET-MAD (81 atoms, at least 11 paths, minima and saddles relaxed again with 321 atoms): 3.2 h on 16 vCPUs (AMD EPYC).", "Together these used 117 vCPU-hours."]}}